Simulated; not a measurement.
{"material": "ZrO2 with Lu on 6.25% of the cation sites and compensating vacancies on 1.56% of the O sites, as a (111) film at -2% biaxial strain", "wanted": "its permittivity, stiffness and piezoelectric constants", "series": ["ZrO2 with 2 X on cation sites and 1 anion vacancy, in a cell of 32 formula units, as a (111) film at -2% strain: the element X changes", "Fluorite oxides with 2 Lu on cation sites and 1 anion vacancy, in a cell of 32 formula units, as a (111) film at -2% strain: the host changes", "ZrO2 with 2 Lu on cation sites and 1 anion vacancy, in a cell of 32 formula units, as a (111) film: the strain changes"], "method": "Plane-wave PAW DFT in our DFT code, at 0 K, in a neutral periodic cell of 32 formula units, Zr30Lu2O63, with a smooth cutoff centred at 570 eV (510 in HSE06). Structures were searched with the learned potential PET-MAD, and relaxed on the forces of r²SCAN+rVV10. The cations are in one fixed quasi-random arrangement. Vacancies and guest anions are on the lowest sites that a search of each stress-free phase found. The search for the tetragonal phase leans against forms in which Hf and Zr lose their eighth bond, so such a form can lie lower. The film is a bulk cell with no surfaces, whose plane is held at this strain from the same composition's stress-free polar phase (positive is tensile). It can stretch and shear out of that plane. The other phases are clamped to that plane, each in the lowest of the orientations that fit it best. One that wasn't found may last in an orientation that fits less well. Values in r²SCAN, PBEsol and LDA are each relaxed again in that functional, on its own lattice. Gaps are between the last filled and the first empty level on four k-points that include Γ, after a search for lower electronic states, and HSE06's are on the r²SCAN+rVV10 structures. Optical permittivities and Born charges are by perturbation theory, on k-points that our DFT code refines. The ions' harmonic response, the stiffness and the Berry phases are by finite differences on the k-point (¼, ¼, ¼).", "definitions": "Permittivities are relative and at fixed strain, stiffnesses are at fixed field, and piezoelectric constants are the proper ones. All are those of one domain, with no part from moving walls, hopping defects or a change of phase. Axes 1, 2 and 3 are x, y and z, which lie along or near each cell's a, b and c. In the polar phase a is the long axis, and c points along the polarisation as counted from the fluorite structure. The tetragonal phase has a cell like the fluorite's, and its fourfold axis is that of its largest shift, which is usually a. d33f is along the normal of the film, with the plane across it clamped. A mean is a third of the trace. Stiffnesses are the slopes of the stress in the strained state, and C13 is that of σ3. The effective polar frequency is that at which one vibration with all the Born charges' strength would give the ions' part of the permittivity. The shifts are means along axis 3, for a field or a strain along it, and linearity is tested only there. Coordinations are Hoppe's effective ones.", "known_errors": ["Mean errors of r²SCAN+rVV10 against measurements at room temperature, with marks that were set beforehand: monoclinic and polar fluorites' static permittivity, 17% on 4 values (mark 25%); bulk yttria-stabilised zirconia's static permittivity, 21% on 4 values (mark 20%) and 44% on 1 change with doping, which misses; doped tetragonal and cubic films' static permittivity, 41% on 6 values (mark 25%), which misses; yttria-stabilised zirconia's optical permittivity, 9% on 1 value (mark 10%).", "For HfO2 and its alloys alone, the sizes were off by these amounts: static permittivity −31 to +145% (8 values).", "For ZrO2 and its alloys alone, the sizes were off by these amounts: static permittivity −11 to +27% (6 values); optical permittivity +9% (1 value).", "Laboratories differ by up to about half on these permittivities. Stiffnesses, piezoelectric constants, strained films and uncompensated vacancies weren't checked against measurements.", "Against denser k-meshes, in one or two doped cells, the semilocal permittivities, stiffnesses and e33 moved by 0.2% at most, and the shears' e by under 2%, but the one k-point splits tetragonal HfO2's two equal principal values by up to 6%.", "In 16 polar cells VASP, along our DFT code's patterns of shifts, differed on average by 2.9% in the ions' part of ε33, 3.7% in e33 and 0.6% in C33.", "In 3 doped hafnias, the standard deviation between two or three quasi-random arrangements was 0 to 2% in the monoclinic phase's mean static permittivity, 1 to 5% in the polar one's, 18 to 39% in the tetragonal one's and 7 to 43% in e33.", "In 5 doped zirconias, the standard deviation between two or three quasi-random arrangements was 0 to 1% in the monoclinic phase's mean static permittivity, 1 to 10% in the polar one's, 2 to 7% in the tetragonal one's and 3 to 32% in e33."], "doubts": ["Some of these results are doubtful; see the notes after them."], "phases": {"polar orthorhombic (Pca2₁)": {"mean_static_permittivity": {"r²SCAN+rVV10": 23.9, "r²SCAN": 24.5, "PBEsol": 25.1, "LDA": 23.9}, "static_permittivity_normal_to_the_film": {"r²SCAN+rVV10": 24.4, "r²SCAN": 25.1, "PBEsol": 25.7, "LDA": 24.2}, "static_permittivity_11_22_33": {"r²SCAN+rVV10": [20.0, 24.4, 27.2], "r²SCAN": [20.5, 25.3, 27.8], "PBEsol": [21.2, 26.2, 27.9], "LDA": [20.0, 24.6, 27.1]}, "mean_optical_permittivity": {"r²SCAN+rVV10": 4.98, "r²SCAN": 4.96, "PBEsol": 5.43, "LDA": 5.42}, "e33_C_per_m2": {"r²SCAN+rVV10": -1.94, "r²SCAN": -1.63, "PBEsol": -1.8, "LDA": -2.19}, "e31_C_per_m2": {"r²SCAN+rVV10": -0.79, "r²SCAN": -0.94, "PBEsol": -0.72, "LDA": -0.39}, "e32_C_per_m2": {"r²SCAN+rVV10": -1.92, "r²SCAN": -1.83, "PBEsol": -1.78, "LDA": -1.84}, "e15_C_per_m2": {"r²SCAN+rVV10": -0.08, "r²SCAN": -0.11, "PBEsol": -0.09, "LDA": -0.01}, "e24_C_per_m2": {"r²SCAN+rVV10": 0.77, "r²SCAN": 0.78, "PBEsol": 0.81, "LDA": 0.83}, "d33f_pm_per_V": {"r²SCAN+rVV10": -3.4, "r²SCAN": -3.52, "PBEsol": -3.25, "LDA": -3.01}, "C11_C22_C33_GPa": {"r²SCAN+rVV10": [402, 389, 378], "r²SCAN": [387, 390, 387], "PBEsol": [387, 377, 368], "LDA": [416, 395, 375]}, "C23_C13_C12_GPa": {"r²SCAN+rVV10": [134, 137, 176], "r²SCAN": [136, 130, 166], "PBEsol": [134, 137, 172], "LDA": [141, 155, 193]}, "C44_C55_C66_GPa": {"r²SCAN+rVV10": [84, 87, 121], "r²SCAN": [82, 81, 116], "PBEsol": [78, 81, 115], "LDA": [82, 88, 123]}, "gap_eV": {"r²SCAN+rVV10": 3.69, "r²SCAN": 3.77, "PBEsol": 3.29, "LDA": 3.25, "HSE06": 4.81}, "lattice_constants_A": {"r²SCAN+rVV10": [5.225, 5.036, 5.083], "r²SCAN": [5.239, 5.048, 5.099], "PBEsol": [5.212, 5.026, 5.073], "LDA": [5.168, 4.991, 5.033]}, "what_explains_them_in_r²SCAN+rVV10": {"angles_deg": [88.4, 88.5, 88.6], "volume_per_cation_site_A3": 33.4, "density_g_per_cm3": 6.361, "by_element": {"Lu": {"coordination": 6.4, "bond_A": 2.204, "bader_charge_e": 2.2, "mean_born_charge_e": 3.88, "shift_against_O_pm_per_MV_per_cm": 1.08, "shift_against_O_pm_per_percent_of_strain": -1.8}, "Zr": {"coordination": 6.7, "bond_A": 2.13, "bader_charge_e": 2.68, "mean_born_charge_e": 5.34, "shift_against_O_pm_per_MV_per_cm": 0.94, "shift_against_O_pm_per_percent_of_strain": -1.34}, "O": {"coordination": 3.4, "bond_A": 2.133, "bader_charge_e": -1.35, "mean_born_charge_e": -2.67}}, "mean_stress_in_the_plane_GPa": -7.7, "anions'_mean_polar_shift_A": 0.282, "vacancies'_and_guest_anions'_sites": [{"what": "anion vacancy", "bonded_sites": ["Lu", "Zr", "Zr"], "nearest_dopant_A": 2.0}], "effective_polar_frequency_per_cm": 312, "ions'_part_of_the_permittivity_33": {"linear": 22.3, "between fields of ±1 MV/cm": 22.3}, "with_the_ions_clamped": {"e33_C_per_m2": 0.62, "C33_GPa": 439}, "ions'_part_of_e33_C_per_m2": {"linear": -2.57, "between strains of ±0.5%": -2.57}}}, "tetragonal (P4₂/nmc)": {"orientation": "It has its fourfold axis at about 55° to the film's normal.", "mean_static_permittivity": {"r²SCAN+rVV10": 36.6, "r²SCAN": 41.4, "PBEsol": 38.5, "LDA": 35.5}, "static_permittivity_normal_to_the_film": {"r²SCAN+rVV10": 44.7, "r²SCAN": 51.8, "PBEsol": 45.8, "LDA": 42.7}, "static_permittivity's_principal_values": {"r²SCAN+rVV10": [20.2, 35.4, 54.3], "r²SCAN": [19.8, 38.0, 66.5], "PBEsol": [21.7, 37.9, 55.8], "LDA": [22.7, 33.3, 50.5]}, "mean_optical_permittivity": {"r²SCAN+rVV10": 5.03, "r²SCAN": 4.98, "PBEsol": 5.49, "LDA": 5.53}, "gap_eV": {"r²SCAN+rVV10": 4.38, "r²SCAN": 4.45, "PBEsol": 3.88, "LDA": 3.72, "HSE06": 5.6}, "lattice_constants_A": {"r²SCAN+rVV10": [5.185, 5.072, 5.08], "r²SCAN": [5.221, 5.089, 5.098], "PBEsol": [5.171, 5.062, 5.07], "LDA": [5.093, 5.016, 5.023]}, "share_of_Hf_and_Zr_with_eight_bonds_of_those_that_vacancies_allow": {"r²SCAN+rVV10": 0.91, "r²SCAN": 0.76, "PBEsol": 0.91, "LDA": 0.99}, "what_explains_them_in_r²SCAN+rVV10": {"angles_deg": [88.0, 89.0, 88.7], "volume_per_cation_site_A3": 33.36, "density_g_per_cm3": 6.368, "by_element": {"Lu": {"coordination": 7.6, "bond_A": 2.277, "bader_charge_e": 2.24, "mean_born_charge_e": 3.96, "shift_against_O_pm_per_MV_per_cm": 1.39}, "Zr": {"coordination": 6.7, "bond_A": 2.15, "bader_charge_e": 2.69, "mean_born_charge_e": 5.41, "shift_against_O_pm_per_MV_per_cm": 1.54}, "O": {"coordination": 3.4, "bond_A": 2.157, "bader_charge_e": -1.35, "mean_born_charge_e": -2.7}}, "mean_stress_in_the_plane_GPa": -3.2, "anions'_mean_tetragonal_shift_along_a_b_c_A": [0.22, 0.01, 0.03], "vacancies'_and_guest_anions'_sites": [{"what": "anion vacancy", "bonded_sites": ["Zr", "Zr", "Zr", "Zr"], "nearest_dopant_A": 4.0}], "effective_polar_frequency_per_cm": 242, "ions'_part_of_the_permittivity_33": {"linear": 38.7, "between fields of ±1 MV/cm": 39.0}}}, "monoclinic (P2₁/c)": {"not_found": "It relaxed to a structure nearer to the tetragonal phase. It ended 0.11 Å rms from the pure tetragonal phase, with 0 atoms over 0.7 Å from its sites, and 6% of the way to the antipolar phase."}}, "changes": {"from": "ZrO2 with Lu on 6.25% of the cation sites and compensating vacancies on 1.56% of the O sites, as a (111) film at 0% biaxial strain", "the polar phase's static permittivity normal to the film": {"r²SCAN+rVV10": -0.2, "r²SCAN": -0.2, "PBEsol": -0.1, "LDA": -0.2, "methods_agree_on_the_sign": "too close to tell"}, "the polar phase's e33, in C/m²": {"r²SCAN+rVV10": -0.58, "r²SCAN": -0.46, "PBEsol": -0.54, "LDA": -0.71, "methods_agree_on_the_sign": "yes"}, "the polar phase's d33 with its plane clamped, in pm/V": {"r²SCAN+rVV10": -1.77, "r²SCAN": -1.82, "PBEsol": -1.79, "LDA": -1.88, "methods_agree_on_the_sign": "yes"}, "the tetragonal phase's static permittivity normal to the film, with its fourfold axis at about 55° to the film's normal": {"r²SCAN+rVV10": 5.1, "r²SCAN": 8.1, "PBEsol": 4.3, "LDA": 8.1, "methods_agree_on_the_sign": "yes"}}, "r²SCAN+rVV10_structure_of_the_polar_phase": {"cell_A": [[10.448, 0.131, 0.158], [0.11, 10.07, 0.158], [0.11, 0.131, 10.165]], "fractional_positions": {"Lu": "0.9876 0.9961 0.9974; 0.7676 0.4798 0.7409", "Zr": "0.9849 0.9921 0.5018; 0.0158 0.7574 0.7538; 0.0175 0.7589 0.2515; 0.9835 0.4927 0.9992; 0.9860 0.4928 0.4974; 0.0157 0.2565 0.7515; 0.0174 0.2590 0.2509; 0.7648 0.9863 0.7487; 0.7673 0.9929 0.2526; 0.7431 0.7675 0.0172; 0.7351 0.7595 0.4983; 0.7653 0.4897 0.2508; 0.7349 0.2591 0.0019; 0.7342 0.2561 0.4978; 0.4868 0.9935 0.9950; 0.4850 0.9960 0.4963; 0.5008 0.7637 0.7425; 0.5144 0.7587 0.2492; 0.4869 0.4917 0.0027; 0.4868 0.4893 0.5018; 0.5162 0.2572 0.7528; 0.5152 0.2585 0.2509; 0.2597 0.9916 0.7490; 0.2649 0.9900 0.2466; 0.2334 0.7587 0.9998; 0.2317 0.7583 0.4986; 0.2653 0.4869 0.7494; 0.2657 0.4899 0.2506; 0.2326 0.2614 0.0037; 0.2337 0.2583 0.4995", "O": "0.8639 0.8528 0.8765; 0.8819 0.8494 0.6258; 0.8701 0.8555 0.3776; 0.8799 0.8518 0.1316; 0.9177 0.5978 0.8245; 0.8198 0.5900 0.5594; 0.9351 0.5871 0.3135; 0.8135 0.5880 0.0685; 0.8735 0.3462 0.8772; 0.8843 0.3498 0.6213; 0.8678 0.3551 0.3749; 0.8832 0.3568 0.1257; 0.9312 0.0849 0.8018; 0.8117 0.0833 0.5655; 0.9332 0.0899 0.3202; 0.8132 0.0927 0.0757; 0.6199 0.8607 0.8715; 0.6297 0.8919 0.6239; 0.6160 0.8920 0.3733; 0.6326 0.9005 0.1250; 0.5766 0.6493 0.5873; 0.6842 0.6617 0.3187; 0.5718 0.6588 0.0656; 0.6172 0.3932 0.8751; 0.6296 0.3844 0.6209; 0.6175 0.3943 0.3731; 0.6333 0.3933 0.1261; 0.6786 0.1492 0.8279; 0.5641 0.1566 0.5700; 0.6814 0.1597 0.3218; 0.5617 0.1611 0.0683; 0.3639 0.8562 0.8720; 0.3792 0.8553 0.6192; 0.3667 0.8538 0.3718; 0.3869 0.8545 0.1198; 0.4443 0.5895 0.8210; 0.3229 0.5931 0.5738; 0.4347 0.5894 0.3205; 0.3190 0.5909 0.0719; 0.3691 0.3551 0.8751; 0.3828 0.3525 0.6248; 0.3695 0.3558 0.3765; 0.3816 0.3536 0.1258; 0.4349 0.0823 0.8119; 0.3145 0.0884 0.5675; 0.4333 0.0880 0.3159; 0.3186 0.0876 0.0646; 0.1193 0.8885 0.8695; 0.1320 0.8934 0.6228; 0.1168 0.8945 0.3737; 0.1380 0.8900 0.1265; 0.1844 0.6545 0.8209; 0.0677 0.6567 0.5724; 0.1836 0.6578 0.3234; 0.0636 0.6615 0.0672; 0.1175 0.3952 0.8737; 0.1346 0.3941 0.6249; 0.1184 0.3930 0.3736; 0.1337 0.4011 0.1253; 0.1832 0.1590 0.8235; 0.0657 0.1598 0.5668; 0.1869 0.1603 0.3189; 0.0701 0.1680 0.0747"}}, "notes_on_the_results": {"doubts": ["In r²SCAN the tetragonal cell has distorted with the cell's own period, and only 76% of the Hf and Zr that could have eight bonds keep them. That can halve its permittivity. The other methods are in a less distorted form."]}, "run_times": ["one phase's search with PET-MAD, and its r²SCAN+rVV10 relaxations in our DFT code, 6 runs (95 atoms): 567 to 1,970 s each on 4 vCPUs (AMD EPYC).", "one phase's r²SCAN+rVV10 relaxations in our DFT code as a clamped film, with starts and steps from PET-MAD, 3 runs (95 atoms): 347 to 668 s each on 8 vCPUs (AMD EPYC, Intel Xeon).", "r²SCAN+rVV10 relaxations and responses to fields and strains, for 2 phases, in our DFT code (95 atoms): 2,744 s on 16 vCPUs (Intel Xeon).", "the phases relaxed again in r²SCAN, in our DFT code, with steps from PET-MAD (95 atoms): 273 s on 8 vCPUs (Intel Xeon).", "r²SCAN relaxations and responses to fields and strains, for 2 phases, in our DFT code (95 atoms): 1,337 s on 16 vCPUs (Intel Xeon).", "the phases relaxed again in PBEsol, in our DFT code, with steps from PET-MAD (95 atoms): 128 s on 8 vCPUs (AMD EPYC).", "PBEsol relaxations and responses to fields and strains, for 2 phases, in our DFT code (95 atoms): 971 s on 16 vCPUs (Intel Xeon 6975P-C).", "the phases relaxed again in LDA, in our DFT code, with steps from PET-MAD (95 atoms): 159 s on 8 vCPUs (Intel Xeon).", "LDA relaxations and responses to fields and strains, for 2 phases, in our DFT code (95 atoms): 1,798 s on 16 vCPUs (Intel Xeon).", "HSE06 single points in our DFT code, with a search for lower electronic states (95 atoms): 19 s on one H100."]}